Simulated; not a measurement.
{"formula": "Hf3CuAu2Zn3", "space_group": "P-62m", "property": "Mössbauer parameters", "of": {"nucleus": "197Au"}, "method": {"name": "r²SCAN", "program": "dft", "known_error": "Those of linear gold(I) were 11 to 38% too small, and those of square-planar gold(III) up to 1.9 mm/s off, most of all where the measured one is near zero."}, "notes": ["Spin–orbit coupling is left out, which can move the gradients at and beside Hf and Au. In our tests it moved some heavy elements' by next to nothing, and Bi's in Bi₂Se₃ by over half.", "The line was fitted to shifts from −1.47 to +2.45 mm/s, so one outside that range may be further off."], "values": {"sites": {"Au": {"isomer_shift_mm_per_s": null, "quadrupole_splitting_mm_per_s": 2.63, "Vzz_1e21_V_per_m2": 24.8, "asymmetry": 0, "Vzz_axis": "along c"}}}, "structure": {"cell": {"a": 7.158, "c": 3.463}, "sites": [["Hf", "3f", 0.3893, 0, 0], ["Cu", "1a", 0, 0, 0], ["Au", "2d", "1/3", "2/3", 0.5], ["Zn", "3g", 0.7473, 0, 0.5]], "relaxed_in": "r²SCAN", "starting_structure": "a calculated one from the Open Quantum Materials Database"}, "ground_state": {"method": "r²SCAN", "program": "dft", "energy_above_hull_meV_per_atom": 7, "magnetic_order": "none"}, "notes_on_the_results": {"notes": ["The parameters are for atoms at rest. Velocities are for the γ ray of 77.3 keV. The splitting has the sign of eQVzz, for the ground level's tabulated quadrupole moment Q of +547 mb (Stone, IAEA, INDC(NDS)-0833, 2021).", "At Au the isomer shift comes out as +6.38 mm/s.", "By Löwdin's projections in the DFT code, Au's d orbitals hold 9.45 electrons, and dxy + dx²−y² − (dxz + dyz)/2 − dz² is −0.01, with z along the axis of Vzz. These counts move charge from anions to cations, so they compare only between sites with like neighbours, and to about 0.03 electron. A positive imbalance makes Vzz more positive, but uneven p orbitals, which aren't counted, often outweigh it.", "The isomer shift is against a source in Pt, from the density at the nucleus by a straight line that is fitted to the measured shifts of 12 sites. It misses those by nearly a fifth of their range, so the shift isn't given as a value."]}, "run_times": {"this_property": ["r²SCAN single point with electric field gradients (9 atoms, 3,456 k-points): 1.7 min on 4 vCPUs (Intel Xeon).", "r²SCAN single point with electric field gradients on a coarser k-mesh as a check (9 atoms, 1,458 k-points): 47 s on 4 vCPUs (Intel Xeon).", "r²SCAN single point (9 atoms, 686 k-points): 59 s on 4 vCPUs (AMD EPYC).", "Together these used 14 vCPU-minutes."]}}